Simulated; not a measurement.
{"formula": "KAgCrBr6", "space_group": "P312", "property": "Bader charges", "method": {"name": "r²SCAN+U+rVV10 (U = 1 eV on Cr), with Bader's analysis of the density", "program": "our DFT code", "known_error": "In our tests on over 100 crystals, our DFT code's and VASP's mean charges of an element differed by 0.01 e in the median, and by about 0.3 e at most, in perchlorates, where our DFT code's match a calculation with all the electrons."}, "notes": ["A Bader charge is not an oxidation state: in a salt it's usually smaller, and in an alloy it also counts how the atoms share the space.", "Our own script averages the atoms' charges, and gives any maximum of the density on a bond between two like atoms of a non-metal or metalloid to those atoms.", "Electrons between the atoms, as in an electride, count as an atom's unless the density has a maximum there.", "The remaining notes are on the crystal's structure and ground state.", "r²SCAN+U+rVV10 can choose the wrong magnetic order, or give one to a crystal that really has none."], "caution": "The crystal's structure or ground state is in some doubt; see the notes after the results.", "structure": {"cell": {"a": 6.847, "c": 6.838}, "sites": [["K", "1a", 0, 0, 0], ["Ag", "1d", "1/3", "2/3", 0.5], ["Cr", "1f", "2/3", "1/3", 0.5], ["Br", "6l", 0.3843, 0.0244, 0.7171]], "relaxed_in": "r²SCAN+U+rVV10 (U = 1 eV on Cr)", "starting_structure": "a calculated one from the Alexandria database"}, "values": {"mean_charges_e": {"K": 0.85, "Ag": 0.67, "Cr": 1.51, "Br": -0.51}, "mean_basin_volumes_Å3": {"K": 21.8, "Ag": 17.9, "Cr": 10.1, "Br": 37.2}}, "ground_state": {"method": "r²SCAN+U+rVV10", "program": "our DFT code", "energy_above_hull_meV_per_atom": 81, "magnetic_order": "ferrimagnetic"}, "notes_on_the_results": {"notes": ["The remaining notes are on the crystal's structure and ground state.", "The crystal comes out as a metal with its U, which suits insulators: a U favours moments, and an order of charges or orbitals that would open a gap can be missed."]}, "run_times": {"this_property": ["Our DFT code, r²SCAN+U+rVV10 single point with Bader charges (9 atoms, 8×8×8 k-mesh, spin-polarised): 76 s on 16 vCPUs (Intel Xeon)."]}}